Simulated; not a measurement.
{"formula": "BaBAsO5", "space_group": "P3_121", "property": "infrared spectrum", "method": {"name": "r²SCAN, from the harmonic vibrations at Γ and the Born charges", "program": "dft", "known_error": "In our tests of r²SCAN on 200 measured infrared and Raman lines of 41 crystals, half of the frequencies were within 1.6% and nine in ten within 7%, soft ones worst, but no intensity was compared with a measurement."}, "notes": ["By symmetry, the optical modes are 10A1, seen in Raman spectra alone; 13A2, seen in infrared spectra alone; and 23E, seen in both Raman and infrared spectra.", "Only a few kinds of bond are examined in naming a mode's motion, so it may also stretch others.", "The lines are at their harmonic, transverse frequencies. Stability away from Γ wasn't calculated. Intensities are areas, averaged over directions and for a mole of the formula as it's written. A relative one has the largest as 100, and is null where symmetry forbids the line. Brackets give the direction of the field that is absorbed. Only the main shares of the kinetic energy are given.", "The remaining notes are on the crystal's structure and ground state.", "The gap in r²SCAN is typically 20 to 30% too narrow, by our tests."], "caution": "Some of these results are doubtful; see the notes after them.", "structure": {"cell": {"a": 7.32, "c": 7.122}, "sites": [["Ba", "3a", 0.3905, 0, "1/3"], ["B", "3a", 0.9037, 0, "1/3"], ["As", "3b", 0.3951, 0, "5/6"], ["O", "3b", 0.9715, 0, "5/6"], ["O", "6c", 0.1438, 0.3225, 0.023], ["O", "6c", 0.1508, 0.5845, 0.3151]], "relaxed_in": "r²SCAN", "starting_structure": "a measured one from the Crystallography Open Database"}, "values": {"infrared_active_lines": 36, "strongest_line_cm-1": 940, "its_intensity_km_per_mol": 909, "total_intensity_km_per_mol": 5730, "highest_polar_longitudinal_frequency_cm-1": 1120, "lines": [{"frequency_cm-1": 55, "symmetry": "A2 (∥ c)", "relative_intensity": 0, "raman_active": false, "kinetic_energy": "O 64%, As 35%"}, {"frequency_cm-1": 74, "symmetry": "A1", "relative_intensity": null, "raman_active": true, "kinetic_energy": "Ba 99%"}, {"frequency_cm-1": 75, "symmetry": "E (⊥ c)", "relative_intensity": 0, "raman_active": true, "kinetic_energy": "O 60%, Ba 24%"}, {"frequency_cm-1": 83, "symmetry": "E (⊥ c)", "relative_intensity": 4, "raman_active": true, "kinetic_energy": "Ba 86%"}, {"frequency_cm-1": 88, "symmetry": "A2 (∥ c)", "relative_intensity": 0, "raman_active": false, "kinetic_energy": "O 52%, Ba 33%"}, {"frequency_cm-1": 94, "symmetry": "E (⊥ c)", "relative_intensity": 0, "raman_active": true, "kinetic_energy": "Ba 62%, O 30%"}, {"frequency_cm-1": 98, "symmetry": "A2 (∥ c)", "relative_intensity": 0, "raman_active": false, "kinetic_energy": "O 58%, Ba 35%"}, {"frequency_cm-1": 114, "symmetry": "E (⊥ c)", "relative_intensity": 15, "raman_active": true, "kinetic_energy": "Ba 46%, O 41%"}, {"frequency_cm-1": 142, "symmetry": "A2 (∥ c)", "relative_intensity": 9, "raman_active": false, "kinetic_energy": "Ba 45%, O 30%, As 23%"}, {"frequency_cm-1": 148, "symmetry": "A2 (∥ c)", "relative_intensity": 4, "raman_active": false, "kinetic_energy": "O 49%, Ba 38%"}, {"frequency_cm-1": 163, "symmetry": "E (⊥ c)", "relative_intensity": 3, "raman_active": true, "kinetic_energy": "O 53%, As 22%, Ba 22%"}, {"frequency_cm-1": 183, "symmetry": "A1", "relative_intensity": null, "raman_active": true, "kinetic_energy": "O 85%"}, {"frequency_cm-1": 192, "symmetry": "E (⊥ c)", "relative_intensity": 0, "raman_active": true, "kinetic_energy": "O 70%, As 20%"}, {"frequency_cm-1": 207, "symmetry": "E (⊥ c)", "relative_intensity": 0, "raman_active": true, "kinetic_energy": "O 48%, As 47%"}, {"frequency_cm-1": 243, "symmetry": "A1", "relative_intensity": null, "raman_active": true, "kinetic_energy": "O 68%, As 31%"}, {"frequency_cm-1": 250, "symmetry": "E (⊥ c)", "relative_intensity": 0, "raman_active": true, "kinetic_energy": "O 76%, As 19%"}, {"frequency_cm-1": 283, "symmetry": "A2 (∥ c)", "relative_intensity": 7, "raman_active": false, "kinetic_energy": "O 84%"}, {"frequency_cm-1": 301, "symmetry": "A1", "relative_intensity": null, "raman_active": true, "kinetic_energy": "O 89%"}, {"frequency_cm-1": 301, "symmetry": "E (⊥ c)", "relative_intensity": 13, "raman_active": true, "kinetic_energy": "O 81%, As 16%"}, {"frequency_cm-1": 315, "symmetry": "A1", "relative_intensity": null, "raman_active": true, "kinetic_energy": "O 68%, As 32%"}, {"frequency_cm-1": 322, "symmetry": "E (⊥ c)", "relative_intensity": 0, "raman_active": true, "kinetic_energy": "O 82%"}, {"frequency_cm-1": 356, "symmetry": "E (⊥ c)", "relative_intensity": 30, "raman_active": true, "kinetic_energy": "O 83%"}, {"frequency_cm-1": 365, "symmetry": "A2 (∥ c)", "relative_intensity": 20, "raman_active": false, "kinetic_energy": "O 66%, As 29%"}, {"frequency_cm-1": 370, "symmetry": "A1", "relative_intensity": null, "raman_active": true, "kinetic_energy": "O 90%"}, {"frequency_cm-1": 401, "symmetry": "E (⊥ c)", "relative_intensity": 0, "raman_active": true, "kinetic_energy": "O 91%"}, {"frequency_cm-1": 420, "symmetry": "E (⊥ c)", "relative_intensity": 0, "raman_active": true, "kinetic_energy": "O 86%"}, {"frequency_cm-1": 468, "symmetry": "E (⊥ c)", "relative_intensity": 2, "raman_active": true, "kinetic_energy": "O 79%"}, {"frequency_cm-1": 503, "symmetry": "A2 (∥ c)", "relative_intensity": 3, "raman_active": false, "kinetic_energy": "O 84%"}, {"frequency_cm-1": 540, "symmetry": "A2 (∥ c)", "relative_intensity": 7, "raman_active": false, "kinetic_energy": "O 65%, B 31%"}, {"frequency_cm-1": 600, "symmetry": "E (⊥ c)", "relative_intensity": 14, "raman_active": true, "kinetic_energy": "O 91%"}, {"frequency_cm-1": 625, "symmetry": "A1", "relative_intensity": null, "raman_active": true, "kinetic_energy": "O 100%"}, {"frequency_cm-1": 703, "symmetry": "E (⊥ c)", "relative_intensity": 4, "raman_active": true, "kinetic_energy": "O 60%, B 36%"}, {"frequency_cm-1": 725, "symmetry": "A2 (∥ c)", "relative_intensity": 45, "raman_active": false, "kinetic_energy": "O 84%"}, {"frequency_cm-1": 755, "symmetry": "E (⊥ c)", "relative_intensity": 97, "raman_active": true, "kinetic_energy": "O 76%"}, {"frequency_cm-1": 779, "symmetry": "A2 (∥ c)", "relative_intensity": 0, "raman_active": false, "kinetic_energy": "B 85%", "motion": "stretches B–O"}, {"frequency_cm-1": 812, "symmetry": "E (⊥ c)", "relative_intensity": 77, "raman_active": true, "kinetic_energy": "B 51%, O 48%", "motion": "stretches B–O"}, {"frequency_cm-1": 841, "symmetry": "E (⊥ c)", "relative_intensity": 51, "raman_active": true, "kinetic_energy": "O 83%", "motion": "stretches B–O"}, {"frequency_cm-1": 863, "symmetry": "A1", "relative_intensity": null, "raman_active": true, "kinetic_energy": "O 79%, B 21%"}, {"frequency_cm-1": 888, "symmetry": "A1", "relative_intensity": null, "raman_active": true, "kinetic_energy": "O 84%"}, {"frequency_cm-1": 915, "symmetry": "E (⊥ c)", "relative_intensity": 19, "raman_active": true, "kinetic_energy": "O 77%, As 22%"}, {"frequency_cm-1": 916, "symmetry": "A2 (∥ c)", "relative_intensity": 37, "raman_active": false, "kinetic_energy": "O 77%, As 23%"}, {"frequency_cm-1": 917, "symmetry": "E (⊥ c)", "relative_intensity": 3, "raman_active": true, "kinetic_energy": "O 67%, B 30%"}, {"frequency_cm-1": 940, "symmetry": "A2 (∥ c)", "relative_intensity": 100, "raman_active": false, "kinetic_energy": "B 50%, O 50%", "motion": "stretches B–O"}, {"frequency_cm-1": 965, "symmetry": "E (⊥ c)", "relative_intensity": 63, "raman_active": true, "kinetic_energy": "B 59%, O 39%", "motion": "stretches B–O"}, {"frequency_cm-1": 987, "symmetry": "A1", "relative_intensity": null, "raman_active": true, "kinetic_energy": "B 64%, O 35%", "motion": "stretches B–O"}, {"frequency_cm-1": 1119, "symmetry": "E (⊥ c)", "relative_intensity": 2, "raman_active": true, "kinetic_energy": "B 52%, O 47%", "motion": "stretches B–O"}]}, "ground_state": {"method": "r²SCAN", "program": "dft", "energy_above_hull_meV_per_atom": 0, "magnetic_order": "none"}, "notes_on_the_results": {"notes": ["The second strongest line, at 755 cm⁻¹, is 97% as strong as the strongest, so a small error could make them change places.", "The Born charges, as means over directions and each element's atoms, are 2.76 for Ba, 2.62 for B, 3.41 for As and −1.76 for O. A line's dipole needn't follow from the mean Born charges, since their principal values run from −2.85 to −1.08 for O.", "The remaining notes are on the crystal's structure and ground state.", "The crystal's relaxation began in space group P3_1 with 24 atoms in the primitive cell, and ended within 0.03 Å of the higher symmetry of space group P3_121."]}, "run_times": {"this_property": ["r²SCAN DFPT Γ-point phonons, permittivity and Born charges with their ground state (24 atoms, 4×4×4 k-mesh, further k-points of its own for the field's response): 2.2 min on 16 vCPUs (Intel Xeon)."]}}